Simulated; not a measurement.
{"formula": "Co8RhS8", "space_group": "Fm-3m", "property": "surface energy and work function", "of": {"face": "(1 1 0)", "termination": "half a plane of Co4S4, with Co4RhS4 at 1.77 Å beneath it as cut"}, "method": {"name": "r²SCAN on a slab", "program": "dft", "known_error": "In our r²SCAN tests on four faces of Fe and Ni, work functions were 0.25 to 1.0 eV too low, and Fe's mean surface energy matched measurement; other magnets' are untested."}, "notes": ["The slab was started in the crystal's magnetic order, and no other was tried at the face.", "The surface stress is rough: in our test on one face of a metal, it went from 0.8 to 1.9 N/m with the mesh and the thickness.", "The moments are sizes, for each element's outermost atoms, however deep those lie. Each is within a sphere whose radius is about 0.4 of its atom's shortest bond, so a change in that bond at the face changes the value by that alone.", "The cut leaves half of one plane on each side, and a face that ends in a whole plane can have very different values.", "The cut breaks 5.9 Co–S (2.11 Å) and 5.9 Rh–S (2.40 Å) bonds per nm², for the two new faces together.", "The slab is bare and stoichiometric. A learned potential (PET-OMat) chose its cut and starting positions, from which r²SCAN relaxed it. A reconstruction may have been missed, and no other thickness was tried.", "The remaining notes are on the crystal's structure and ground state.", "r²SCAN puts the magnetic metals Cr, Fe and Co too low in energy beside many of their compounds, so this crystal's energy above the hull may be too high."], "caution": "Some of these results are doubtful; see the notes after them.", "structure": {"cell": {"a": 9.83}, "sites": [["Co", "32f", 0.3739, 0.3739, 0.3739], ["Rh", "4a", 0, 0, 0], ["S", "8c", 0.25, 0.25, 0.25], ["S", "24e", 0.2438, 0, 0]], "relaxed_in": "r²SCAN", "starting_structure": "a calculated one from the Materials Project", "slab": {"atoms": 51, "thickness_A": 10.4, "surface_cell": {"a": 6.95, "b": 9.84, "gamma": 90.0}}}, "values": {"surface_energy_J_per_m2": 1.15, "work_function_eV": 4.17, "tensile_surface_stress_averaged_over_directions_N_per_m": -0.6, "outer_atoms_move_out_from_slab_middle_A": {"Co": -0.04, "S": 0.04}, "moment_within_spheres_of_topmost_atoms_μB": {"Co": 1.56}, "their_moment_within_spheres_in_the_crystal_μB": {"Co": 0.43}}, "ground_state": {"method": "r²SCAN", "program": "dft", "energy_above_hull_meV_per_atom": 12, "magnetic_order": "antiferromagnetic", "kind_of_order_is_decided_in_this_method": false}, "notes_on_the_results": {"notes": ["Those differ slightly, which adds to the error of any difference between the runs, and can by itself fail a check.", "The remaining notes are on the crystal's structure and ground state.", "The magnetic order is undecided, since the lowest states are too close to rank with confidence. DFT often gives a metal weak moments that the real one lacks, so this one's may not be real."]}, "run_times": {"this_property": ["The learned potential PET-OMat, first guess at the structure, which DFT may not use (17 atoms): 11 s on 4 vCPUs (Intel Xeon).", "The learned potential PET-OMat, screening and relaxations of candidate slabs, 4 runs: from 50 s (at most 96 atoms, 1 face) to 2.5 min (at most 96 atoms, 6 faces) on 16 vCPUs, summing to 7.2 min.", "r²SCAN relaxation in a fixed cell, 3 runs (spin-polarised, cell with vacuum): from 3.1 min (51 atoms, 24 k-points, 6 steps) to 16 min (51 atoms, 36 k-points, 9 steps) on 16 vCPUs (AMD EPYC), summing to 29 min.", "r²SCAN single point, 8 runs (spin-polarised): from 1.8 min (17 atoms, 896 k-points) to 11 min (68 atoms, 40 k-points, cell with vacuum) on 16 vCPUs, summing to 41 min.", "r²SCAN relaxation in a fixed cell, with its SCF unconverged (34 atoms, 36 k-points, spin-polarised, cell with vacuum): 15 min on 16 vCPUs (AMD EPYC).", "r²SCAN relaxation in a fixed cell (34 atoms, 36 k-points, spin-polarised, cell with vacuum, 5 steps): 33 min on 32 vCPUs (AMD EPYC).", "Together these used 42 vCPU-hours.", "These runs were for 4 cuts of its faces together."]}}